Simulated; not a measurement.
{"formula": "Sr(SH)2", "space_group": "P-3m1", "property": "relaxed structure and formation energy", "method": {"name": "r²SCAN+rVV10", "program": "dft", "known_error": "On layered crystals in our tests, it missed measured formation enthalpies by 0.08 eV per atom and volumes by 1.9% on average. Its competing phases and elements may have used any of our builds. Put on one zero, their energies agreed within 0.13 meV per atom in nine of ten, but about one magnetic run in fifty ended in another state."}, "notes": ["A learned potential took the relaxation's first steps, and DFT finished it. No distortion of lower symmetry was looked for, except any that an order of spins or orbitals brings, so the crystal may be unstable against one.", "The hull is built from a list of measured and predicted phases of these elements, in the same method. Most of those were relaxed by a learned potential and then loosely by DFT, which in a few left the potential's cell as it was.", "The formation energy leaves out zero-point energy, which matters with so much hydrogen.", "Our list of phases has no other structure of this formula, so none was compared.", "The gap in r²SCAN+rVV10 is typically 20 to 30% too narrow, by our tests."], "structure": {"cell": {"a": 4.621, "c": 5.838}, "sites": [["Sr", "1a", 0, 0, 0], ["H", "2d", "1/3", "2/3", 0.4661], ["S", "2d", "1/3", "2/3", 0.236]], "relaxed_in": "r²SCAN+rVV10", "before_relaxation": {"source": "a calculated one, made by putting other elements into a structure from the Materials Project or the Crystallography Open Database and relaxing it with the learned potential PET-OMat", "space_group": "P-3m1", "cell": {"a": 4.701, "c": 6.051}, "sites": [["Sr", "1a", 0, 0, 0], ["H", "2d", "1/3", "2/3", 0.4472], ["S", "2d", "1/3", "2/3", 0.2242]]}}, "values": {"formation_energy_eV_per_atom": -1.063, "energy_above_hull_meV_per_atom": 41, "cohesive_energy_eV_per_atom": 3.62, "band_gap_eV": 3.78, "gap_is_direct": false, "least_direct_gap_eV": 4.18, "density_g_per_cm3": 2.36, "volume_Å3_per_atom": 21.59, "magnetic_order": "none", "dimensions_of_bonding": 2, "is_polar": false, "nearest_neighbours_Å": {"H–S": 1.34, "Sr–S": 3.0}, "neighbours": {"Sr": "6 S at 3.00 Å [SrS₆ octahedron, angles 79 to 101°]", "H": "1 S at 1.34 Å, facing 3 S at 3.18 Å (S–H···S 123°, beyond van der Waals contact)", "S": "1 H at 1.34 Å and 3 Sr at 3.00 Å"}, "lowest_mixture_of_other_formulas": [{"formula": "Sr(H2S)(SH)2", "space_group": "Pmc2_1", "share_of_atoms": 0.8, "formation_energy_eV_per_atom": -0.759, "structure_is_by_analogy": true}, {"formula": "SrS", "space_group": "Fm-3m", "share_of_atoms": 0.2, "formation_energy_eV_per_atom": -2.489, "structure_is_from": "the Materials Project"}], "energy_above_that_mixture_meV_per_atom": 41}, "notes_on_the_results": {"notes": ["Through its 6 S, Sr shares edges with 6 Sr.", "The strongest bonds, judged by their lengths, form layers, and the shortest contact between those is H–H at 2.70 Å.", "The formation energy is relative to fcc Sr (ferromagnetic in r²SCAN+rVV10, unlike the real metal; the moments lower that metal by about 8 meV per Sr atom), H₂ molecules and orthorhombic S₈.", "No moments survive from a start with parallel spins.", "The band gap is indirect, from Γ to M. The least direct gap lies at Γ."]}, "run_times": {"relaxation_and_ground_state": ["The learned potential PET-MAD, first guess at the structure, which DFT may not use (5 atoms): 11 s on 4 vCPUs (AMD EPYC).", "r²SCAN+rVV10 single point (5 atoms, 100 k-points, spin-polarised): 8 s on 4 vCPUs (Intel Xeon).", "r²SCAN+rVV10 relaxation (5 atoms, 100 k-points, 7 steps): 16 s on 4 vCPUs (Intel Xeon).", "r²SCAN+rVV10 relaxation (5 atoms, 448 k-points, 2 steps): 4 s on 16 vCPUs (AMD EPYC).", "r²SCAN+rVV10 single point with band energies, 3 runs (5 atoms, 100 k-points): from 4 s (bands at 21 k-points) to 9 s (bands at 84 k-points) on 4 vCPUs, summing to 17 s.", "Together these used 4.5 vCPU-minutes."]}}